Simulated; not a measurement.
{"formula": "Tl3Y2PaS6", "space_group": "C2/m", "property": "relaxed structure and formation energy", "method": {"name": "r²SCAN+rVV10", "program": "dft", "known_error": "On compounds of Pa to Cm in our tests, with or without rVV10, it missed over 50 measured formation enthalpies by 0.07 to 0.08 eV per atom and 147 volumes by 2.2% on average. Its competing phases and elements may have used any of our builds. Put on one zero, their energies agreed within 0.13 meV per atom in nine of ten, but about one magnetic run in fifty ended in another state."}, "notes": ["A learned potential took the relaxation's first steps, and DFT finished it. No distortion of lower symmetry was looked for, except any that an order of spins or orbitals brings, so the crystal may be unstable against one.", "The values with spin–orbit coupling rest on a further run, with no atom moved and the spins started along c. All the others leave it out. With Pa to Cm we haven't tested the coupling's effect on the formation energy against measurement, and it can differ much between functionals and between programs.", "The hull is built from a list of measured and predicted phases of these elements, in the same method. Most of those were relaxed by a learned potential and then loosely by DFT, which in a few left the potential's cell as it was.", "In our tests the cohesive energies of 22 transition metals missed by 0.4 eV per atom on average, and a compound carries its elements' errors in proportion.", "In our tests the cohesive energies of Th to Cm missed by up to 1 eV per atom.", "Without spin–orbit coupling, which lowers free atoms of Tl, Pb, Bi and Po, the cohesive energy is too high.", "The states at the Fermi level are averaged over about 0.1 eV.", "A label such as Tl1 counts that element's sites, in the structure's order.", "Our list of phases has no other structure of this formula, so none was compared.", "Few compounds of Pa have been made, so a missing competing phase is likelier than usual.", "A partly filled 5f shell has several states in r²SCAN, and a calculation can end in one that is up to 0.1 eV per atom above the lowest, with another gap and another ranking of the magnetic orders.", "The moments on protactinium are the spins alone, without the orbital moment, which opposes the spin and is usually as large or larger. The real moments on protactinium, and their order, may be quite different, or they may vanish.", "Protactinium has no stable isotope, so this crystal is radioactive.", "r²SCAN puts the filled 5f levels of protactinium too high and the empty ones too low, which can close a gap, and then makes its magnetic order unreliable.", "r²SCAN+rVV10 can give a metal moments that are too large, or that the real one lacks, and can choose the wrong order."], "caution": "Some of these results are doubtful; see the notes after them.", "structure": {"cell": {"a": 6.895, "b": 11.966, "c": 8.151, "beta": 106.91}, "sites": [["Tl", "2a", 0, 0, 0], ["Tl", "4g", 0, 0.3285, 0], ["Y", "4h", 0, 0.1663, 0.5], ["Pa", "2d", 0, 0.5, 0.5], ["S", "4i", 0.2325, 0, 0.6923], ["S", "8j", 0.2318, 0.3335, 0.69]], "relaxed_in": "r²SCAN+rVV10", "before_relaxation": {"source": "a calculated one from the Alexandria database", "space_group": "C2/m", "cell": {"a": 6.925, "b": 12.015, "c": 8.336, "beta": 107.03}, "sites": [["Tl", "2a", 0, 0, 0], ["Tl", "4g", 0, 0.3244, 0], ["Y", "4h", 0, 0.1661, 0.5], ["Pa", "2d", 0, 0.5, 0.5], ["S", "4i", 0.2369, 0, 0.6874], ["S", "8j", 0.2296, 0.3357, 0.6847]]}}, "values": {"formation_energy_eV_per_atom": -1.565, "energy_above_hull_meV_per_atom": 77, "cohesive_energy_eV_per_atom": 4.99, "band_gap_eV": 0.0, "states_at_fermi_level_per_eV_per_atom": 0.45, "unenhanced_sommerfeld_coefficient_mJ_per_K2_per_mol_of_atoms": 1.07, "density_g_per_cm3": 6.27, "volume_Å3_per_atom": 26.81, "magnetic_order": "ferromagnetic", "kind_of_order_is_decided_in_this_method": false, "net_moment_μB_per_formula_unit": 1.43, "formation_energy_with_spin_orbit_eV_per_atom": -1.535, "band_gap_with_spin_orbit_eV": 0.0, "states_at_fermi_level_with_spin_orbit_per_eV_per_atom": 0.47, "dimensions_of_bonding": 3, "is_polar": false, "nearest_neighbours_Å": {"Pa–S": 2.73, "Y–S": 2.74, "Tl–S": 3.29}, "neighbours": {"Tl1": "6 S (4 at 3.32 and 2 at 3.35 Å)", "Tl2": "6 S (2 at 3.29, 2 at 3.35 and 2 at 3.36 Å)", "Y": "6 S at 2.74 Å [YS₆ octahedron, angles 86 to 93°]", "Pa": "6 S (4 at 2.73 and 2 at 2.75 Å) [PaS₆ octahedron, angles 87 to 93°]", "S1": "2 Y at 2.74 Å, 1 Pa at 2.75 Å and 3 Tl at 3.35 Å", "S2": "1 Pa at 2.73 Å, 2 Y at 2.74 Å and 3 Tl (1 at 3.29, 1 at 3.32 and 1 at 3.36 Å)"}, "shortest_distances_of_other_pairs_Å": {"Tl–Tl": 3.93, "Y–Y": 3.98, "Y–Pa": 3.98}, "lowest_mixture_of_other_formulas": [{"formula": "TlYS2", "space_group": "R-3m", "share_of_atoms": 0.667, "formation_energy_eV_per_atom": -1.736, "structure_is_from": "the Materials Project"}, {"formula": "PaS2", "space_group": "P-62m", "share_of_atoms": 0.25, "formation_energy_eV_per_atom": -1.935, "structure_is_by_analogy": true}, {"formula": "Tl", "share_of_atoms": 0.083}], "energy_above_that_mixture_meV_per_atom": 77}, "notes_on_the_results": {"notes": ["Through its 6 S, each Tl shares edges with 6 Tl, 4 Y and 2 Pa, and corners with 4 Y and 2 Pa. Through its 6 S, Y shares edges with 6 Tl, 3 Y and 3 Pa, and corners with 6 Tl. Through its 6 S, Pa shares edges with 6 Tl and 6 Y, and corners with 6 Tl.", "The formation energy is relative to hcp Tl, hcp Y (ferromagnetic in r²SCAN+rVV10, unlike the real metal; the moments lower that metal by about 40 meV per Y atom), tetragonal Pa and orthorhombic S₈.", "The magnetic order is undecided, since the lowest states are too close to rank with confidence."]}, "run_times": {"relaxation_and_ground_state": ["The learned potential PET-MAD, first guess at the structure, which DFT may not use (12 atoms): 10 s on 4 vCPUs (AMD EPYC).", "r²SCAN+rVV10 single point (12 atoms, 30 k-points, spin-polarised): 11 s on 4 vCPUs (AMD EPYC).", "r²SCAN+rVV10 single point, 10 runs (light settings): from 7 s (12 atoms, 180 k-points) to 64 s (24 atoms, 90 k-points, spin-polarised) on 16 vCPUs, summing to 4.7 min.", "r²SCAN+rVV10 relaxation, 3 runs (spin-polarised): from 38 s (12 atoms, 294 k-points, 2 steps) to 1.9 min (24 atoms, 147 k-points, 5 steps) on 16 vCPUs (Intel Xeon), summing to 4.0 min.", "r²SCAN+rVV10 single point with band energies, 2 runs (12 atoms, 294 k-points, spin-polarised): 35 s (bands at 20 k-points) and 49 s (bands at 205 k-points) on 16 vCPUs (Intel Xeon).", "r²SCAN+rVV10 single point with density of states (12 atoms, 80 k-points, 640-point k-mesh for the density of states, spin-polarised): 25 s on 16 vCPUs (Intel Xeon).", "r²SCAN+rVV10+SOC single point with density of states (12 atoms, 80 k-points, 640-point k-mesh for the density of states): 92 s on 16 vCPUs (Intel Xeon).", "Together these used 3.2 vCPU-hours."]}}